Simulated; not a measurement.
{"material": "amorphous Zn₀.₈Tm₀.₂O₀.₉₄N₀.₁ on GaN", "family": "amorphous insulators on GaN and silicon carbide", "design": {"channel": "GaN", "host": "Zn", "guest": "Tm", "share": 0.2, "nitrogen": 0.1}, "what": "one periodic stack of amorphous Zn₀.₈Tm₀.₂O₀.₉₄N₀.₁ and GaN(0001), with two interfaces", "formula": "Ga120Tm13Zn52H18N127O70", "method": "Quenched from the melt with the learned potential PET-MAD, and partly relaxed in r²SCAN (our DFT code) with the channel's inner planes held. The barriers use this stack's line-up, HSE06 edges for the channel, and dielectric-dependent PBE0 edges for the vibrating glass. The channel is two mirrored halves, whose backs are capped with hydrogen and face each other across a gap.", "check_against_measurements": {"summary": "Barriers for holes were compared with 18 photoemission values from three groups, mostly of simple oxides on GaN. A change of insulator within one group's values was 0.63 eV off, against 1.03 eV for predicting no change, but among the metal oxides alone it was hardly better than predicting no change. Barriers for electrons failed the same check (1.6 eV off, no better than no change), and oxynitrides, the interface's own dipole and the other properties are unchecked.", "properties": {"barrier for holes": {"bar": "missed, with an error in a change of 0.63 eV, where 0.5 was allowed and predicting no change gives 1.03", "least_change_taken_as_resolved": "0.65 eV"}}, "failed": {"barrier for electrons": "an error in a change of 1.63 eV, against a bar of 0.50 and 1.60 for predicting no change"}}, "known_limit": "Against 12 measured cases on GaN and SiC, ten of this method's conduction edges were within about 0.8 eV, as often high as low. MgO's was about 3 eV too low, and that of an oxide of Al and Ti 1.5 eV too high. So a change in the barrier for electrons between insulators was no better than predicting none. Where our DFT code holds a lanthanide's 4f shell in the core, it uses pslibrary's PAW files with an added f projector. That projector was set by agreement with VASP, so a repeat in VASP isn't wholly independent.", "caveats": ["The learned potential treated Tm as Lu. DFT has Tm with its 4f shell in the core, so the edges leave out any 4f levels.", "By our own rule, a cell is partly crystallised if its cations' strongest Bragg peak is over half a perfect crystal's. Glassy ones have 0.15 to 0.4 of it, and some lie between.", "The hybrid's gaps of these glasses can miss those of real films by about 2 eV either way. Silica's is 9.9 eV against a measured 8.9 (Afanas'ev and Stesmans, 2000), and MgO's barriers on GaN are 2.3 eV for holes and 0.1 for electrons, against a measured 1.2 and 2.8 (Supardan and colleagues, 2019)."], "against_photoemission": "This very pair wasn't compared. In the check's ZnO on GaN, the barrier for holes is 0.71 eV below one group's measured value. Nitrogen moves the valence edge, and this design may miss by another amount.", "quench_ps": 13.8, "partly_crystallised": false, "strongest_bragg_peak_of_the_cations": 0.304, "barriers_ev": {"electrons": -0.322, "holes": 0.2}, "r2scan_gap_at_one_k_point_ev": 1.758, "largest_force_left_ev_angstrom": 0.069, "structure_from_learned_potential": {"lattice_angstrom": [[9.567, 5.524, 0.0], [-9.567, 5.524, 0.0], [0.0, 0.0, 48.372]], "sites_fractional": [["Ga", 0.0014, 0.5045, 0.5795], ["Ga", 0.1648, 0.8349, 0.5783], ["Ga", 0.9976, 0.0004, 0.5805], ["Ga", 0.169, 0.3435, 0.5826], ["Ga", 0.3332, 0.672, 0.5811], ["Ga", 0.3324, 0.1689, 0.5797], ["Ga", 0.499, 0.5023, 0.5806], ["Ga", 0.6678, 0.8348, 0.5802], ["Ga", 0.5022, 0.0044, 0.5785], ["Ga", 0.6668, 0.3381, 0.5782], ["Ga", 0.8315, 0.6668, 0.5807], ["Ga", 0.8338, 0.1692, 0.58], ["N", 0.1687, 0.67, 0.5664], ["N", 0.3338, 0.0036, 0.5666], ["N", 0.1649, 0.1705, 0.5684], ["N", 0.3342, 0.506, 0.5675], ["N", 0.501, 0.8356, 0.5672], ["N", 0.4969, 0.3353, 0.5667], ["N", 0.6646, 0.6677, 0.5668], ["N", 0.8333, 0.0018, 0.5673], ["N", 0.6686, 0.1704, 0.5663], ["N", 0.8348, 0.5029, 0.5659], ["N", 0.9982, 0.8364, 0.5666], ["N", 0.0007, 0.3358, 0.5673], ["Ga", 0.1672, 0.6667, 0.5261], ["Ga", 0.3334, 0.0007, 0.5261], ["Ga", 0.1661, 0.1675, 0.5271], ["Ga", 0.3333, 0.5006, 0.5269], ["Ga", 0.5, 0.8329, 0.5265], ["Ga", 0.4994, 0.3338, 0.5262], ["Ga", 0.6664, 0.6666, 0.5266], ["Ga", 0.8334, 0.0001, 0.5265], ["Ga", 0.6674, 0.1673, 0.526], ["Ga", 0.834, 0.5008, 0.526], ["Ga", 0.9992, 0.8336, 0.5263], ["Ga", 0.0005, 0.3336, 0.5268], ["N", 0.0, 0.5, 0.5131], ["N", 0.1667, 0.8333, 0.5131], ["N", 0.0, 0.0, 0.5131], ["N", 0.1667, 0.3333, 0.5131], ["N", 0.3333, 0.6667, 0.5131], ["N", 0.3333, 0.1667, 0.5131], ["N", 0.5, 0.5, 0.5131], ["N", 0.6667, 0.8333, 0.5131], ["N", 0.5, 0.0, 0.5131], ["N", 0.6667, 0.3333, 0.5131], ["N", 0.8333, 0.6667, 0.5131], ["N", 0.8333, 0.1667, 0.5131], ["Ga", 0.0, 0.5, 0.4727], ["Ga", 0.1667, 0.8333, 0.4727], ["Ga", 0.0, 0.0, 0.4727], ["Ga", 0.1667, 0.3333, 0.4727], ["Ga", 0.3333, 0.6667, 0.4727], ["Ga", 0.3333, 0.1667, 0.4727], ["Ga", 0.5, 0.5, 0.4727], ["Ga", 0.6667, 0.8333, 0.4727], ["Ga", 0.5, 0.0, 0.4727], ["Ga", 0.6667, 0.3333, 0.4727], ["Ga", 0.8333, 0.6667, 0.4727], ["Ga", 0.8333, 0.1667, 0.4727], ["N", 0.1667, 0.6667, 0.4594], ["N", 0.3333, 1.0, 0.4594], ["N", 0.1667, 0.1667, 0.4594], ["N", 0.3333, 0.5, 0.4594], ["N", 0.5, 0.8333, 0.4594], ["N", 0.5, 0.3333, 0.4594], ["N", 0.6667, 0.6667, 0.4594], ["N", 0.8333, 1.0, 0.4594], ["N", 0.6667, 0.1667, 0.4594], ["N", 0.8333, 0.5, 0.4594], ["N", 0.0, 0.8333, 0.4594], ["N", 1.0, 0.3333, 0.4594], ["Ga", 0.1667, 0.6667, 0.419], ["Ga", 0.3333, 1.0, 0.419], ["Ga", 0.1667, 0.1667, 0.419], ["Ga", 0.3333, 0.5, 0.419], ["Ga", 0.5, 0.8333, 0.419], ["Ga", 0.5, 0.3333, 0.419], ["Ga", 0.6667, 0.6667, 0.419], ["Ga", 0.8333, 1.0, 0.419], ["Ga", 0.6667, 0.1667, 0.419], ["Ga", 0.8333, 0.5, 0.419], ["Ga", 0.0, 0.8333, 0.419], ["Ga", 1.0, 0.3333, 0.419], ["N", 0.0, 0.5, 0.4057], ["N", 0.1667, 0.8333, 0.4057], ["N", 0.0, 0.0, 0.4057], ["N", 0.1667, 0.3333, 0.4057], ["N", 0.3333, 0.6667, 0.4057], ["N", 0.3333, 0.1667, 0.4057], ["N", 0.5, 0.5, 0.4057], ["N", 0.6667, 0.8333, 0.4057], ["N", 0.5, 0.0, 0.4057], ["N", 0.6667, 0.3333, 0.4057], ["N", 0.8333, 0.6667, 0.4057], ["N", 0.8333, 0.1667, 0.4057], ["Ga", 0.0, 0.5, 0.3653], ["Ga", 0.1667, 0.8333, 0.3653], ["Ga", 0.0, 0.0, 0.3653], ["Ga", 0.1667, 0.3333, 0.3653], ["Ga", 0.3333, 0.6667, 0.3653], ["Ga", 0.3333, 0.1667, 0.3653], ["Ga", 0.5, 0.5, 0.3653], ["Ga", 0.6667, 0.8333, 0.3653], ["Ga", 0.5, 0.0, 0.3653], ["Ga", 0.6667, 0.3333, 0.3653], ["Ga", 0.8333, 0.6667, 0.3653], ["Ga", 0.8333, 0.1667, 0.3653], ["N", 0.1667, 0.6667, 0.352], ["N", 0.3333, 1.0, 0.352], ["N", 0.1667, 0.1667, 0.352], ["N", 0.3333, 0.5, 0.352], ["N", 0.5, 0.8333, 0.352], ["N", 0.5, 0.3333, 0.352], ["N", 0.6667, 0.6667, 0.352], ["N", 0.8333, 1.0, 0.352], ["N", 0.6667, 0.1667, 0.352], ["N", 0.8333, 0.5, 0.352], ["N", 0.0, 0.8333, 0.352], ["N", 1.0, 0.3333, 0.352], ["H", 0.3333, 1.0, 0.3309], ["H", 0.1667, 0.1667, 0.3309], ["H", 0.3333, 0.5, 0.3309], ["H", 0.5, 0.8333, 0.3309], ["H", 0.6667, 0.6667, 0.3309], ["H", 0.6667, 0.1667, 0.3309], ["H", 0.8333, 0.5, 0.3309], ["H", 0.0, 0.8333, 0.3309], ["H", 1.0, 0.3333, 0.3309], ["Ga", 0.9994, 0.4916, 0.0002], ["Ga", 0.1647, 0.8284, 0.0006], ["Ga", 0.9993, 0.9994, 0.0002], ["Ga", 0.1711, 0.3354, 0.9993], ["Ga", 0.3338, 0.6661, 0.0005], ["Ga", 0.3315, 0.1626, 0.9987], ["Ga", 0.5008, 0.4992, 0.9992], ["Ga", 0.6643, 0.8274, 0.0011], ["Ga", 0.5026, 0.9994, 0.0002], ["Ga", 0.6654, 0.3316, 0.0003], ["Ga", 0.8393, 0.6656, 0.0003], ["Ga", 0.8357, 0.1659, 0.001], ["N", 0.164, 0.662, 0.0132], ["N", 0.3324, 0.9979, 0.0126], ["N", 0.1675, 0.1659, 0.0122], ["N", 0.3362, 0.4995, 0.0133], ["N", 0.5011, 0.8326, 0.014], ["N", 0.4965, 0.33, 0.0123], ["N", 0.6693, 0.6622, 0.0129], ["N", 0.832, 0.9964, 0.0133], ["N", 0.6685, 0.1665, 0.0134], ["N", 0.8344, 0.4973, 0.0132], ["N", 0.0013, 0.8346, 0.0136], ["N", 0.0039, 0.3299, 0.0138], ["Ga", 0.1664, 0.6659, 0.0536], ["Ga", 0.3333, 0.0001, 0.0533], ["Ga", 0.1672, 0.1669, 0.0532], ["Ga", 0.3338, 0.4999, 0.0535], ["Ga", 0.5001, 0.8334, 0.0539], ["Ga", 0.4993, 0.3329, 0.0532], ["Ga", 0.6669, 0.6657, 0.0536], ["Ga", 0.8332, 0.9996, 0.0538], ["Ga", 0.6669, 0.1666, 0.0537], ["Ga", 0.8336, 0.4997, 0.0536], ["Ga", 0.0002, 0.8336, 0.0538], ["Ga", 0.001, 0.3331, 0.0539], ["N", 0.0, 0.5, 0.0669], ["N", 0.1667, 0.8333, 0.0669], ["N", 0.0, 0.0, 0.0669], ["N", 0.1667, 0.3333, 0.0669], ["N", 0.3333, 0.6667, 0.0669], ["N", 0.3333, 0.1667, 0.0669], ["N", 0.5, 0.5, 0.0669], ["N", 0.6667, 0.8333, 0.0669], ["N", 0.5, 0.0, 0.0669], ["N", 0.6667, 0.3333, 0.0669], ["N", 0.8333, 0.6667, 0.0669], ["N", 0.8333, 0.1667, 0.0669], ["Ga", 0.0, 0.5, 0.1074], ["Ga", 0.1667, 0.8333, 0.1074], ["Ga", 0.0, 0.0, 0.1074], ["Ga", 0.1667, 0.3333, 0.1074], ["Ga", 0.3333, 0.6667, 0.1074], ["Ga", 0.3333, 0.1667, 0.1074], ["Ga", 0.5, 0.5, 0.1074], ["Ga", 0.6667, 0.8333, 0.1074], ["Ga", 0.5, 0.0, 0.1074], ["Ga", 0.6667, 0.3333, 0.1074], ["Ga", 0.8333, 0.6667, 0.1074], ["Ga", 0.8333, 0.1667, 0.1074], ["N", 0.1667, 0.6667, 0.1206], ["N", 0.3333, 1.0, 0.1206], ["N", 0.1667, 0.1667, 0.1206], ["N", 0.3333, 0.5, 0.1206], ["N", 0.5, 0.8333, 0.1206], ["N", 0.5, 0.3333, 0.1206], ["N", 0.6667, 0.6667, 0.1206], ["N", 0.8333, 1.0, 0.1206], ["N", 0.6667, 0.1667, 0.1206], ["N", 0.8333, 0.5, 0.1206], ["N", 0.0, 0.8333, 0.1206], ["N", 1.0, 0.3333, 0.1206], ["Ga", 0.1667, 0.6667, 0.1611], ["Ga", 0.3333, 1.0, 0.1611], ["Ga", 0.1667, 0.1667, 0.1611], ["Ga", 0.3333, 0.5, 0.1611], ["Ga", 0.5, 0.8333, 0.1611], ["Ga", 0.5, 0.3333, 0.1611], ["Ga", 0.6667, 0.6667, 0.1611], ["Ga", 0.8333, 1.0, 0.1611], ["Ga", 0.6667, 0.1667, 0.1611], ["Ga", 0.8333, 0.5, 0.1611], ["Ga", 0.0, 0.8333, 0.1611], ["Ga", 1.0, 0.3333, 0.1611], ["N", 0.0, 0.5, 0.1743], ["N", 0.1667, 0.8333, 0.1743], ["N", 0.0, 0.0, 0.1743], ["N", 0.1667, 0.3333, 0.1743], ["N", 0.3333, 0.6667, 0.1743], ["N", 0.3333, 0.1667, 0.1743], ["N", 0.5, 0.5, 0.1743], ["N", 0.6667, 0.8333, 0.1743], ["N", 0.5, 0.0, 0.1743], ["N", 0.6667, 0.3333, 0.1743], ["N", 0.8333, 0.6667, 0.1743], ["N", 0.8333, 0.1667, 0.1743], ["Ga", 0.0, 0.5, 0.2148], ["Ga", 0.1667, 0.8333, 0.2148], ["Ga", 0.0, 0.0, 0.2148], ["Ga", 0.1667, 0.3333, 0.2148], ["Ga", 0.3333, 0.6667, 0.2148], ["Ga", 0.3333, 0.1667, 0.2148], ["Ga", 0.5, 0.5, 0.2148], ["Ga", 0.6667, 0.8333, 0.2148], ["Ga", 0.5, 0.0, 0.2148], ["Ga", 0.6667, 0.3333, 0.2148], ["Ga", 0.8333, 0.6667, 0.2148], ["Ga", 0.8333, 0.1667, 0.2148], ["N", 0.1667, 0.6667, 0.228], ["N", 0.3333, 1.0, 0.228], ["N", 0.1667, 0.1667, 0.228], ["N", 0.3333, 0.5, 0.228], ["N", 0.5, 0.8333, 0.228], ["N", 0.5, 0.3333, 0.228], ["N", 0.6667, 0.6667, 0.228], ["N", 0.8333, 1.0, 0.228], ["N", 0.6667, 0.1667, 0.228], ["N", 0.8333, 0.5, 0.228], ["N", 0.0, 0.8333, 0.228], ["N", 1.0, 0.3333, 0.228], ["H", 0.3333, 1.0, 0.2491], ["H", 0.1667, 0.1667, 0.2491], ["H", 0.3333, 0.5, 0.2491], ["H", 0.5, 0.8333, 0.2491], ["H", 0.6667, 0.6667, 0.2491], ["H", 0.6667, 0.1667, 0.2491], ["H", 0.8333, 0.5, 0.2491], ["H", 0.0, 0.8333, 0.2491], ["H", 1.0, 0.3333, 0.2491], ["Zn", 0.2409, 0.5656, 0.711], ["Zn", 0.679, 0.1898, 0.6342], ["N", 0.9825, 0.7226, 0.8508], ["Zn", 0.2826, 0.9727, 0.8869], ["Tm", 0.1556, 0.6767, 0.6471], ["O", 0.8521, 0.3714, 0.6607], ["O", 0.2028, 0.1508, 0.7587], ["Tm", 0.5903, 0.7984, 0.7011], ["O", 0.6549, 0.3302, 0.9622], ["O", 0.3064, 0.8866, 0.6665], ["O", 0.5095, 0.5036, 0.9598], ["O", 0.0244, 0.6, 0.9056], ["Tm", 0.0278, 0.1924, 0.8693], ["N", 0.1035, 0.6682, 0.7858], ["O", 0.8557, 0.6313, 0.7279], ["Tm", 0.4926, 0.3276, 0.645], ["Tm", 0.3582, 0.2007, 0.7235], ["Zn", 0.3307, 0.5182, 0.6392], ["Zn", 0.7311, 0.0986, 0.8927], ["O", 0.3953, 0.7334, 0.7253], ["O", 0.1518, 0.0522, 0.7032], ["Zn", 0.1572, 0.1807, 0.6299], ["Zn", 0.4331, 0.4851, 0.6994], ["O", 0.6164, 0.9531, 0.6689], ["O", 0.4179, 0.9421, 0.7725], ["O", 0.8481, 0.1703, 0.9627], ["Zn", 0.6908, 0.6622, 0.9463], ["O", 0.4928, 0.4966, 0.6195], ["Zn", 0.8444, 0.6869, 0.6906], ["Zn", 0.19, 0.5671, 0.7788], ["Zn", 0.3438, 0.5147, 0.9415], ["Tm", 0.7669, 0.6414, 0.8357], ["O", 0.6928, 0.9443, 0.9153], ["Zn", 0.6435, 0.1335, 0.7288], ["O", 0.5053, 0.0107, 0.617], ["Zn", 0.0161, 0.6382, 0.7466], ["O", 0.5164, 0.3685, 0.9054], ["Zn", 0.0245, 0.3111, 0.9376], ["O", 0.6023, 0.7877, 0.7864], ["O", 0.3071, 0.4987, 0.772], ["O", 0.9647, 0.1984, 0.7245], ["Zn", 0.0493, 0.9149, 0.8404], ["Zn", 0.5453, 0.0566, 0.8423], ["Zn", 0.3147, 0.1452, 0.8303], ["Tm", 0.6837, 0.8943, 0.8306], ["Zn", 0.5756, 0.4038, 0.7917], ["Tm", 0.489, 0.8305, 0.9371], ["O", 0.1899, 0.3445, 0.9606], ["O", 0.5019, 0.856, 0.8516], ["Zn", 0.6706, 0.5219, 0.7387], ["O", 0.1049, 0.9252, 0.9064], ["Tm", 0.0501, 0.0664, 0.794], ["O", 0.7148, 0.467, 0.8616], ["Zn", 0.7634, 0.8513, 0.8898], ["Zn", 0.4749, 0.6652, 0.7576], ["O", 0.3247, 0.1539, 0.9582], ["Tm", 0.6624, 0.6639, 0.6431], ["N", 0.1739, 0.3555, 0.6223], ["N", 0.3741, 0.6293, 0.9083], ["N", 0.6895, 0.0821, 0.8132], ["O", 0.0121, 0.5156, 0.6177], ["O", 0.6702, 0.8398, 0.6193], ["Zn", 0.0791, 0.9548, 0.7392], ["O", 0.5582, 0.1927, 0.6633], ["Zn", 0.7672, 0.7673, 0.7802], ["Zn", 0.1702, 0.168, 0.9404], ["Zn", 0.3508, 0.8764, 0.7361], ["O", 0.789, 0.7123, 0.9091], ["O", 0.5091, 0.3601, 0.7524], ["O", 0.983, 0.4607, 0.962], ["O", 0.1118, 0.1156, 0.8398], ["N", 0.827, 0.6629, 0.619], ["Zn", 0.1622, 0.8861, 0.6911], ["O", 0.9953, 0.0087, 0.9609], ["Zn", 0.5966, 0.9709, 0.7806], ["O", 0.3233, 0.1613, 0.62], ["O", 0.4055, 0.3134, 0.8096], ["Zn", 0.9901, 0.8232, 0.6327], ["Zn", 0.1073, 0.2003, 0.6975], ["O", 0.7317, 0.5822, 0.7929], ["Zn", 0.2449, 0.8695, 0.7887], ["O", 0.4939, 0.9925, 0.9625], ["O", 0.8733, 0.2922, 0.9114], ["O", 0.9155, 0.9235, 0.7593], ["Zn", 0.0135, 0.8636, 0.9424], ["Zn", 0.3251, 0.3346, 0.776], ["Tm", 0.8691, 0.4078, 0.8755], ["O", 0.6583, 0.9726, 0.7366], ["O", 0.3418, 0.667, 0.9632], ["O", 0.6794, 0.2061, 0.8719], ["O", 0.1643, 0.8399, 0.6165], ["O", 0.0881, 0.2138, 0.9108], ["O", 0.1768, 0.9738, 0.8064], ["Zn", 0.8331, 0.5023, 0.6338], ["Zn", 0.0467, 0.6724, 0.8207], ["O", 0.8633, 0.6787, 0.9616], ["Zn", 0.5076, 0.8502, 0.6346], ["O", 0.3417, 0.8788, 0.9133], ["O", 0.8648, 0.8681, 0.8165], ["Zn", 0.634, 0.5452, 0.8894], ["O", 0.1416, 0.5288, 0.6766], ["Zn", 0.5006, 0.3292, 0.9436], ["O", 0.1548, 0.8321, 0.7312], ["Zn", 0.4607, 0.709, 0.875], ["Zn", 0.8788, 0.2278, 0.8149], ["O", 0.1498, 0.8198, 0.962], ["O", 0.6395, 0.6959, 0.8611], ["O", 0.4487, 0.0665, 0.7181], ["O", 0.9725, 0.3334, 0.8492], ["O", 0.9952, 0.001, 0.6214], ["O", 0.4674, 0.6262, 0.6698], ["Zn", 0.4881, 0.0173, 0.6816], ["O", 0.014, 0.7447, 0.6685], ["Zn", 0.2213, 0.6642, 0.9069], ["O", 0.6645, 0.8159, 0.9625], ["O", 0.2431, 0.3791, 0.717], ["O", 0.76, 0.3151, 0.7182], ["Zn", 0.6965, 0.3587, 0.6855], ["O", 0.9806, 0.1973, 0.6693], ["O", 0.8273, 0.1633, 0.6189], ["O", 0.3362, 0.6877, 0.6208], ["Zn", 0.3244, 0.9756, 0.9462], ["Tm", 0.828, 0.0097, 0.6493], ["Zn", 0.7883, 0.2994, 0.946], ["Zn", 0.3339, 0.9965, 0.6322], ["O", 0.8282, 0.015, 0.8664], ["O", 0.4071, 0.3108, 0.6854], ["Zn", 0.981, 0.742, 0.8906], ["Tm", 0.9563, 0.3582, 0.6987], ["Zn", 0.1013, 0.3319, 0.7511], ["Zn", 0.9999, 0.3415, 0.6374], ["Zn", 0.8484, 0.0353, 0.7431], ["O", 0.074, 0.4968, 0.7364], ["O", 0.6822, 0.5124, 0.6697], ["O", 0.5749, 0.6264, 0.7267], ["O", 0.0115, 0.2363, 0.7868], ["Zn", 0.8175, 0.9964, 0.9476], ["N", 0.3954, 0.0872, 0.858], ["Zn", 0.0066, 0.6264, 0.9459], ["O", 0.6593, 0.3403, 0.6161], ["O", 0.7777, 0.8213, 0.6766], ["Zn", 0.53, 0.2565, 0.8769]]}, "structure_after_r2scan": {"lattice_angstrom": [[9.567, 5.524, 0.0], [-9.567, 5.524, 0.0], [0.0, 0.0, 48.372]], "sites_fractional": [["Ga", 0.0006, 0.5036, 0.5795], ["Ga", 0.165, 0.8344, 0.5785], ["Ga", 0.9975, 0.9996, 0.5807], ["Ga", 0.1694, 0.3429, 0.5825], ["Ga", 0.3336, 0.6713, 0.5813], ["Ga", 0.3313, 0.1677, 0.5802], ["Ga", 0.4985, 0.501, 0.5807], ["Ga", 0.6674, 0.8341, 0.5803], ["Ga", 0.5021, 0.0037, 0.5788], ["Ga", 0.6659, 0.3366, 0.5785], ["Ga", 0.8316, 0.6658, 0.5807], ["Ga", 0.8334, 0.168, 0.5802], ["N", 0.1688, 0.6694, 0.5665], ["N", 0.3339, 0.0033, 0.5667], ["N", 0.1647, 0.1696, 0.5683], ["N", 0.3346, 0.5058, 0.5674], ["N", 0.5009, 0.8353, 0.5672], ["N", 0.4962, 0.3339, 0.5668], ["N", 0.6642, 0.667, 0.5669], ["N", 0.8332, 0.001, 0.5672], ["N", 0.6684, 0.1696, 0.5664], ["N", 0.8338, 0.5012, 0.5659], ["N", 0.9987, 0.8361, 0.5665], ["N", 0.0003, 0.335, 0.5673], ["Ga", 0.1673, 0.6667, 0.5263], ["Ga", 0.3335, 0.0008, 0.5263], ["Ga", 0.1661, 0.1673, 0.5272], ["Ga", 0.3334, 0.5008, 0.527], ["Ga", 0.4999, 0.8329, 0.5267], ["Ga", 0.4992, 0.3336, 0.5264], ["Ga", 0.6663, 0.6665, 0.5267], ["Ga", 0.8334, 0.0, 0.5266], ["Ga", 0.6674, 0.1673, 0.5262], ["Ga", 0.8338, 0.5006, 0.5262], ["Ga", 0.9993, 0.8336, 0.5264], ["Ga", 0.0004, 0.3336, 0.5269], ["N", 0.0, 0.5, 0.5131], ["N", 0.1667, 0.8333, 0.5131], ["N", 0.0, 0.0, 0.5131], ["N", 0.1667, 0.3333, 0.5131], ["N", 0.3333, 0.6667, 0.5131], ["N", 0.3333, 0.1667, 0.5131], ["N", 0.5, 0.5, 0.5131], ["N", 0.6667, 0.8333, 0.5131], ["N", 0.5, 0.0, 0.5131], ["N", 0.6667, 0.3333, 0.5131], ["N", 0.8333, 0.6667, 0.5131], ["N", 0.8333, 0.1667, 0.5131], ["Ga", 0.0, 0.5, 0.4727], ["Ga", 0.1667, 0.8333, 0.4727], ["Ga", 0.0, 0.0, 0.4727], ["Ga", 0.1667, 0.3333, 0.4727], ["Ga", 0.3333, 0.6667, 0.4727], ["Ga", 0.3333, 0.1667, 0.4727], ["Ga", 0.5, 0.5, 0.4727], ["Ga", 0.6667, 0.8333, 0.4727], ["Ga", 0.5, 0.0, 0.4727], ["Ga", 0.6667, 0.3333, 0.4727], ["Ga", 0.8333, 0.6667, 0.4727], ["Ga", 0.8333, 0.1667, 0.4727], ["N", 0.1667, 0.6667, 0.4594], ["N", 0.3333, 1.0, 0.4594], ["N", 0.1667, 0.1667, 0.4594], ["N", 0.3333, 0.5, 0.4594], ["N", 0.5, 0.8333, 0.4594], ["N", 0.5, 0.3333, 0.4594], ["N", 0.6667, 0.6667, 0.4594], ["N", 0.8333, 1.0, 0.4594], ["N", 0.6667, 0.1667, 0.4594], ["N", 0.8333, 0.5, 0.4594], ["N", 0.0, 0.8333, 0.4594], ["N", 1.0, 0.3333, 0.4594], ["Ga", 0.1667, 0.6667, 0.419], ["Ga", 0.3333, 1.0, 0.419], ["Ga", 0.1667, 0.1667, 0.419], ["Ga", 0.3333, 0.5, 0.419], ["Ga", 0.5, 0.8333, 0.419], ["Ga", 0.5, 0.3333, 0.419], ["Ga", 0.6667, 0.6667, 0.419], ["Ga", 0.8333, 1.0, 0.419], ["Ga", 0.6667, 0.1667, 0.419], ["Ga", 0.8333, 0.5, 0.419], ["Ga", 0.0, 0.8333, 0.419], ["Ga", 1.0, 0.3333, 0.419], ["N", 0.0, 0.5, 0.4057], ["N", 0.1667, 0.8333, 0.4057], ["N", 0.0, 0.0, 0.4057], ["N", 0.1667, 0.3333, 0.4057], ["N", 0.3333, 0.6667, 0.4057], ["N", 0.3333, 0.1667, 0.4057], ["N", 0.5, 0.5, 0.4057], ["N", 0.6667, 0.8333, 0.4057], ["N", 0.5, 0.0, 0.4057], ["N", 0.6667, 0.3333, 0.4057], ["N", 0.8333, 0.6667, 0.4057], ["N", 0.8333, 0.1667, 0.4057], ["Ga", 0.0, 0.5, 0.3653], ["Ga", 0.1667, 0.8333, 0.3653], ["Ga", 0.0, 0.0, 0.3653], ["Ga", 0.1667, 0.3333, 0.3653], ["Ga", 0.3333, 0.6667, 0.3653], ["Ga", 0.3333, 0.1667, 0.3653], ["Ga", 0.5, 0.5, 0.3653], ["Ga", 0.6667, 0.8333, 0.3653], ["Ga", 0.5, 0.0, 0.3653], ["Ga", 0.6667, 0.3333, 0.3653], ["Ga", 0.8333, 0.6667, 0.3653], ["Ga", 0.8333, 0.1667, 0.3653], ["N", 0.1667, 0.6667, 0.352], ["N", 0.3333, 1.0, 0.352], ["N", 0.1667, 0.1667, 0.352], ["N", 0.3333, 0.5, 0.352], ["N", 0.5, 0.8333, 0.352], ["N", 0.5, 0.3333, 0.352], ["N", 0.6667, 0.6667, 0.352], ["N", 0.8333, 1.0, 0.352], ["N", 0.6667, 0.1667, 0.352], ["N", 0.8333, 0.5, 0.352], ["N", 0.0, 0.8333, 0.352], ["N", 1.0, 0.3333, 0.352], ["H", 0.3333, 1.0, 0.3309], ["H", 0.1667, 0.1667, 0.3309], ["H", 0.3333, 0.5, 0.3309], ["H", 0.5, 0.8333, 0.3309], ["H", 0.6667, 0.6667, 0.3309], ["H", 0.6667, 0.1667, 0.3309], ["H", 0.8333, 0.5, 0.3309], ["H", 0.0, 0.8333, 0.3309], ["H", 1.0, 0.3333, 0.3309], ["Ga", 0.9988, 0.4908, 0.9999], ["Ga", 0.1639, 0.8277, 0.0004], ["Ga", 0.9987, 0.9992, 0.0001], ["Ga", 0.1704, 0.3351, 0.9992], ["Ga", 0.3336, 0.6657, 0.0004], ["Ga", 0.3309, 0.1621, 0.9986], ["Ga", 0.5001, 0.4989, 0.9991], ["Ga", 0.6636, 0.827, 0.0008], ["Ga", 0.5021, 0.999, 0.9999], ["Ga", 0.6651, 0.3315, 0.9999], ["Ga", 0.8387, 0.6656, 0.0002], ["Ga", 0.8351, 0.1653, 0.0007], ["N", 0.1637, 0.6614, 0.0132], ["N", 0.3321, 0.9975, 0.0126], ["N", 0.1672, 0.1657, 0.0123], ["N", 0.3358, 0.499, 0.0133], ["N", 0.5009, 0.8325, 0.0139], ["N", 0.4963, 0.3297, 0.0122], ["N", 0.6687, 0.6619, 0.0129], ["N", 0.8314, 0.9961, 0.0132], ["N", 0.6682, 0.1665, 0.0132], ["N", 0.8341, 0.4971, 0.0131], ["N", 0.0009, 0.8344, 0.0136], ["N", 0.0032, 0.3292, 0.0138], ["Ga", 0.1662, 0.6658, 0.0535], ["Ga", 0.3333, 0.0, 0.0532], ["Ga", 0.1671, 0.167, 0.0531], ["Ga", 0.3337, 0.4998, 0.0535], ["Ga", 0.5001, 0.8335, 0.0538], ["Ga", 0.4992, 0.3329, 0.0531], ["Ga", 0.6668, 0.6657, 0.0535], ["Ga", 0.8331, 0.9995, 0.0536], ["Ga", 0.6668, 0.1667, 0.0535], ["Ga", 0.8336, 0.4997, 0.0534], ["Ga", 0.0001, 0.8337, 0.0537], ["Ga", 0.0009, 0.3331, 0.0538], ["N", 0.0, 0.5, 0.0669], ["N", 0.1667, 0.8333, 0.0669], ["N", 0.0, 0.0, 0.0669], ["N", 0.1667, 0.3333, 0.0669], ["N", 0.3333, 0.6667, 0.0669], ["N", 0.3333, 0.1667, 0.0669], ["N", 0.5, 0.5, 0.0669], ["N", 0.6667, 0.8333, 0.0669], ["N", 0.5, 0.0, 0.0669], ["N", 0.6667, 0.3333, 0.0669], ["N", 0.8333, 0.6667, 0.0669], ["N", 0.8333, 0.1667, 0.0669], ["Ga", 0.0, 0.5, 0.1074], ["Ga", 0.1667, 0.8333, 0.1074], ["Ga", 0.0, 0.0, 0.1074], ["Ga", 0.1667, 0.3333, 0.1074], ["Ga", 0.3333, 0.6667, 0.1074], ["Ga", 0.3333, 0.1667, 0.1074], ["Ga", 0.5, 0.5, 0.1074], ["Ga", 0.6667, 0.8333, 0.1074], ["Ga", 0.5, 0.0, 0.1074], ["Ga", 0.6667, 0.3333, 0.1074], ["Ga", 0.8333, 0.6667, 0.1074], ["Ga", 0.8333, 0.1667, 0.1074], ["N", 0.1667, 0.6667, 0.1206], ["N", 0.3333, 1.0, 0.1206], ["N", 0.1667, 0.1667, 0.1206], ["N", 0.3333, 0.5, 0.1206], ["N", 0.5, 0.8333, 0.1206], ["N", 0.5, 0.3333, 0.1206], ["N", 0.6667, 0.6667, 0.1206], ["N", 0.8333, 1.0, 0.1206], ["N", 0.6667, 0.1667, 0.1206], ["N", 0.8333, 0.5, 0.1206], ["N", 0.0, 0.8333, 0.1206], ["N", 1.0, 0.3333, 0.1206], ["Ga", 0.1667, 0.6667, 0.1611], ["Ga", 0.3333, 1.0, 0.1611], ["Ga", 0.1667, 0.1667, 0.1611], ["Ga", 0.3333, 0.5, 0.1611], ["Ga", 0.5, 0.8333, 0.1611], ["Ga", 0.5, 0.3333, 0.1611], ["Ga", 0.6667, 0.6667, 0.1611], ["Ga", 0.8333, 1.0, 0.1611], ["Ga", 0.6667, 0.1667, 0.1611], ["Ga", 0.8333, 0.5, 0.1611], ["Ga", 0.0, 0.8333, 0.1611], ["Ga", 1.0, 0.3333, 0.1611], ["N", 0.0, 0.5, 0.1743], ["N", 0.1667, 0.8333, 0.1743], ["N", 0.0, 0.0, 0.1743], ["N", 0.1667, 0.3333, 0.1743], ["N", 0.3333, 0.6667, 0.1743], ["N", 0.3333, 0.1667, 0.1743], ["N", 0.5, 0.5, 0.1743], ["N", 0.6667, 0.8333, 0.1743], ["N", 0.5, 0.0, 0.1743], ["N", 0.6667, 0.3333, 0.1743], ["N", 0.8333, 0.6667, 0.1743], ["N", 0.8333, 0.1667, 0.1743], ["Ga", 0.0, 0.5, 0.2148], ["Ga", 0.1667, 0.8333, 0.2148], ["Ga", 0.0, 0.0, 0.2148], ["Ga", 0.1667, 0.3333, 0.2148], ["Ga", 0.3333, 0.6667, 0.2148], ["Ga", 0.3333, 0.1667, 0.2148], ["Ga", 0.5, 0.5, 0.2148], ["Ga", 0.6667, 0.8333, 0.2148], ["Ga", 0.5, 0.0, 0.2148], ["Ga", 0.6667, 0.3333, 0.2148], ["Ga", 0.8333, 0.6667, 0.2148], ["Ga", 0.8333, 0.1667, 0.2148], ["N", 0.1667, 0.6667, 0.228], ["N", 0.3333, 1.0, 0.228], ["N", 0.1667, 0.1667, 0.228], ["N", 0.3333, 0.5, 0.228], ["N", 0.5, 0.8333, 0.228], ["N", 0.5, 0.3333, 0.228], ["N", 0.6667, 0.6667, 0.228], ["N", 0.8333, 1.0, 0.228], ["N", 0.6667, 0.1667, 0.228], ["N", 0.8333, 0.5, 0.228], ["N", 0.0, 0.8333, 0.228], ["N", 1.0, 0.3333, 0.228], ["H", 0.3333, 1.0, 0.2491], ["H", 0.1667, 0.1667, 0.2491], ["H", 0.3333, 0.5, 0.2491], ["H", 0.5, 0.8333, 0.2491], ["H", 0.6667, 0.6667, 0.2491], ["H", 0.6667, 0.1667, 0.2491], ["H", 0.8333, 0.5, 0.2491], ["H", 0.0, 0.8333, 0.2491], ["H", 1.0, 0.3333, 0.2491], ["Zn", 0.2412, 0.5619, 0.7091], ["Zn", 0.6811, 0.1888, 0.635], ["N", 0.9693, 0.7065, 0.8508], ["Zn", 0.2739, 0.9675, 0.8872], ["Tm", 0.157, 0.675, 0.6466], ["O", 0.8485, 0.3611, 0.6601], ["O", 0.2006, 0.1466, 0.7585], ["Tm", 0.5989, 0.7984, 0.7023], ["O", 0.6531, 0.3282, 0.9619], ["O", 0.3078, 0.884, 0.6669], ["O", 0.508, 0.5021, 0.9598], ["O", 0.0177, 0.5951, 0.906], ["Tm", 0.0268, 0.1877, 0.8685], ["N", 0.0796, 0.6475, 0.7853], ["O", 0.8495, 0.6225, 0.7271], ["Tm", 0.491, 0.3236, 0.6455], ["Tm", 0.3583, 0.1913, 0.7238], ["Zn", 0.3282, 0.5153, 0.6403], ["Zn", 0.7305, 0.0945, 0.892], ["O", 0.3968, 0.7288, 0.7227], ["O", 0.1539, 0.046, 0.7031], ["Zn", 0.1521, 0.1796, 0.6308], ["Zn", 0.433, 0.4811, 0.7003], ["O", 0.6176, 0.9495, 0.6697], ["O", 0.3846, 0.848, 0.774], ["O", 0.8455, 0.1679, 0.9624], ["Zn", 0.689, 0.6609, 0.9462], ["O", 0.4918, 0.4926, 0.6194], ["Zn", 0.8436, 0.6808, 0.6901], ["Zn", 0.1891, 0.5697, 0.779], ["Zn", 0.3406, 0.5121, 0.9414], ["Tm", 0.7538, 0.6302, 0.8348], ["O", 0.692, 0.9409, 0.9149], ["Zn", 0.6489, 0.1279, 0.7295], ["O", 0.5058, 0.0094, 0.6172], ["Zn", 0.0062, 0.6254, 0.7459], ["O", 0.5059, 0.3616, 0.9051], ["Zn", 0.0221, 0.3095, 0.9371], ["O", 0.6, 0.7733, 0.7875], ["O", 0.2949, 0.4893, 0.7713], ["O", 0.9628, 0.1913, 0.7239], ["Zn", 0.0428, 0.9002, 0.8393], ["Zn", 0.5334, 0.0459, 0.8424], ["Zn", 0.3082, 0.1381, 0.8302], ["Tm", 0.6766, 0.8853, 0.8297], ["Zn", 0.5694, 0.3943, 0.7921], ["Tm", 0.4871, 0.8289, 0.9365], ["O", 0.1873, 0.3429, 0.9606], ["O", 0.4966, 0.8489, 0.8516], ["Zn", 0.6671, 0.5201, 0.74], ["O", 0.094, 0.9172, 0.9057], ["Tm", 0.049, 0.057, 0.7934], ["O", 0.7002, 0.4547, 0.8614], ["Zn", 0.7576, 0.8455, 0.8891], ["Zn", 0.4663, 0.6637, 0.758], ["O", 0.322, 0.1516, 0.9583], ["Tm", 0.6607, 0.6615, 0.6431], ["N", 0.1743, 0.3553, 0.6219], ["N", 0.3658, 0.6234, 0.9082], ["N", 0.6704, 0.07, 0.8119], ["O", 0.0113, 0.5157, 0.6175], ["O", 0.6689, 0.8377, 0.6192], ["Zn", 0.0693, 0.9465, 0.7381], ["O", 0.5544, 0.1858, 0.6639], ["Zn", 0.7676, 0.761, 0.7794], ["Zn", 0.1682, 0.168, 0.9406], ["Zn", 0.3418, 0.8608, 0.7358], ["O", 0.7787, 0.7038, 0.9086], ["O", 0.5052, 0.3527, 0.7528], ["O", 0.9802, 0.4577, 0.962], ["O", 0.1058, 0.1048, 0.839], ["N", 0.8275, 0.6612, 0.6187], ["Zn", 0.1611, 0.8783, 0.6913], ["O", 0.994, 0.0076, 0.9609], ["Zn", 0.5821, 0.9526, 0.7799], ["O", 0.3202, 0.1587, 0.6203], ["O", 0.3969, 0.3062, 0.8091], ["Zn", 0.991, 0.8209, 0.6326], ["Zn", 0.1049, 0.1907, 0.6981], ["O", 0.7271, 0.5716, 0.7916], ["Zn", 0.2296, 0.8499, 0.7888], ["O", 0.4928, 0.9907, 0.9623], ["O", 0.8703, 0.289, 0.9109], ["O", 0.9128, 0.9184, 0.7594], ["Zn", 0.0137, 0.8634, 0.9424], ["Zn", 0.3252, 0.3323, 0.7744], ["Tm", 0.8615, 0.4017, 0.8747], ["O", 0.6616, 0.9689, 0.7392], ["O", 0.3432, 0.6666, 0.9633], ["O", 0.674, 0.1994, 0.8715], ["O", 0.1663, 0.8403, 0.6165], ["O", 0.0831, 0.2083, 0.9108], ["O", 0.1753, 0.9643, 0.806], ["Zn", 0.831, 0.4993, 0.6341], ["Zn", 0.0287, 0.6502, 0.8207], ["O", 0.8616, 0.6783, 0.9615], ["Zn", 0.5079, 0.8497, 0.6353], ["O", 0.3351, 0.8748, 0.9136], ["O", 0.8605, 0.8583, 0.8167], ["Zn", 0.6235, 0.5383, 0.8891], ["O", 0.1422, 0.5202, 0.6744], ["Zn", 0.4982, 0.3277, 0.9434], ["O", 0.1492, 0.825, 0.7316], ["Zn", 0.4505, 0.7, 0.8746], ["Zn", 0.86, 0.2158, 0.8144], ["O", 0.1473, 0.8175, 0.962], ["O", 0.6312, 0.6891, 0.861], ["O", 0.4496, 0.0551, 0.7207], ["O", 0.9613, 0.3224, 0.8477], ["O", 0.9939, 0.9986, 0.6212], ["O", 0.4706, 0.6217, 0.6702], ["Zn", 0.4885, 0.0125, 0.6829], ["O", 0.0142, 0.7392, 0.6683], ["Zn", 0.2149, 0.6618, 0.9073], ["O", 0.6629, 0.8148, 0.9624], ["O", 0.2405, 0.3747, 0.7159], ["O", 0.7596, 0.3071, 0.7176], ["Zn", 0.6937, 0.3533, 0.6858], ["O", 0.987, 0.1924, 0.6684], ["O", 0.8271, 0.1597, 0.6189], ["O", 0.3377, 0.6867, 0.6208], ["Zn", 0.3229, 0.9743, 0.9463], ["Tm", 0.8283, 0.0066, 0.6492], ["Zn", 0.7846, 0.295, 0.9453], ["Zn", 0.3352, 0.9961, 0.6328], ["O", 0.8248, 0.0107, 0.8657], ["O", 0.4144, 0.3088, 0.6868], ["Zn", 0.9708, 0.7332, 0.8904], ["Tm", 0.9563, 0.3496, 0.6977], ["Zn", 0.1006, 0.3341, 0.7498], ["Zn", 0.0015, 0.3421, 0.6371], ["Zn", 0.8554, 0.0605, 0.7516], ["O", 0.072, 0.4933, 0.7339], ["O", 0.6847, 0.5074, 0.6688], ["O", 0.571, 0.6216, 0.728], ["O", 0.9756, 0.2041, 0.7831], ["Zn", 0.8165, 0.9943, 0.9472], ["N", 0.3878, 0.0808, 0.8582], ["Zn", 0.0001, 0.6223, 0.9459], ["O", 0.657, 0.3361, 0.6164], ["O", 0.7793, 0.8178, 0.6763], ["Zn", 0.526, 0.253, 0.876]]}, "definitions": "The barrier for holes is the channel's valence edge less the insulator's, and that for electrons is the insulator's conduction edge less the channel's. By our own rule, the glass's valence edge passes over one filled level for every 20 anions, which in oxides usually puts it 0.2 to 0.7 eV under the highest, and with nitrogen can put it further. Its conduction edge passes over up to as many empty levels that are spread over fewer than ten atoms.", "run_times": ["r²SCAN and HSE06 on the channel's crystal in our DFT code (4 atoms): 11 s on 16 vCPUs (Intel Xeon).", "melt, quench and vibrations of the glass with PET-MAD, 6 runs (133 atoms): 1,304 to 1,911 s each on 4 vCPUs (Intel Xeon).", "r²SCAN relaxation of the glass in our DFT code, 6 runs (133 atoms): 238 to 992 s each on 16 vCPUs (AMD EPYC, Intel Xeon).", "levels of the glass in our DFT code, once with HSE06 and twice with dielectric-dependent PBE0, 6 runs (133 atoms): 801 to 1,155 s each on 16 vCPUs (Intel Xeon).", "melt and quench of the insulator on the channel with PET-MAD, 10 runs (310 atoms): 680 to 1,289 s each on 16 vCPUs (AMD EPYC, Intel Xeon).", "r²SCAN relaxation of the stack in our DFT code, 10 runs (400 atoms): 416 to 862 s each on 16 vCPUs (AMD EPYC, Intel Xeon)."]}